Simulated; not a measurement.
{"formula": "Hf2Al", "space_group": "I4/mcm", "property": "electron–phonon coupling and superconductivity", "method": {"name": "Harmonic phonons and their coupling to the electrons by linear response in PBEsol, with spin–orbit coupling, and then the isotropic Eliashberg equations, with an assumed μ* of 0.13, the conventional value (arXiv:cond-mat/9604124), which we take at the phonons' root mean square energy", "program": "dft", "known_error": "In our tests on 11 heavy superconductors it gave 0.4 to 3.4 times the measured transition temperatures, and typically 0.8 times."}, "notes": ["The mesh of phonons stands for a supercell 16 Å wide. The electrons' smearing of 0.4 eV, with which the phonons were calculated, can hide a weak charge-density wave. For the sums over the Fermi surface, the phonons and their coupling were interpolated onto a much denser mesh.", "Our own script gets the gap at 0 K, which is Δ and not 2Δ, from the isotropic transition by Mitrović's fit, the coherence length from that gap, and the penetration depth from λ and the plasma energy, as means over directions for a crystal without defects.", "It's in PBEsol since we don't run r²SCAN's linear response with spin–orbit coupling."], "caution": "Some of these results are doubtful; see the notes after them.", "values": {"electron_phonon_coupling_lambda": 0.55, "lambda_by_the_element_that_moves": {"Hf": 0.48, "Al": 0.07}, "three_lowest_branches_share_of_lambda_percent": 41, "most_strongly_coupled_share_of_the_zone_that_gives_half_of_lambda_percent": 42, "superconducting_temperature_K": 1.3, "superconducting_temperature_at_other_mu_star_K": {"0.10": 2.0, "0.16": 0.76}, "superconducting_temperature_anisotropic_K": 1.4, "superconducting_temperature_by_mcmillans_formula_K": 1.4, "superconducting_temperature_by_allen_and_dynes_formula_K": 1.5, "superconducting_gap_meV": 0.2, "gap_spread_percent": 65, "london_penetration_depth_nm": 70, "coherence_length_nm": 220, "sommerfeld_coefficient_with_phonon_enhancement_mJ_per_K2_per_mol_of_formula_units": 10, "states_of_both_spins_at_fermi_level_per_eV_per_atom": 0.91, "plasma_energy_eV": 3.5, "root_mean_square_fermi_speed_1e6_m_per_s": 0.32, "coupling_weighted_logarithmic_mean_phonon_energy_meV": 11, "coupling_weighted_root_mean_square_phonon_energy_meV": 16, "lambda_times_mean_square_phonon_energy_meV2": 140, "phonon_energy_below_which_half_of_lambda_lies_meV": 10, "highest_phonon_energy_meV": 53}, "structure": {"cell": {"a": 6.815, "c": 5.232}, "sites": [["Hf", "8h", 0.1513, 0.6513, 0], ["Al", "4a", 0, 0, 0.25]], "relaxed_in": "r²SCAN", "starting_structure": "a calculated one from the Materials Project"}, "ground_state": {"method": "r²SCAN", "program": "dft", "energy_above_hull_meV_per_atom": 37, "magnetic_order": "none"}, "notes_on_the_results": {"notes": ["The values aren't for the structure given, but for the one to which it relaxes again in PBEsol without spin–orbit coupling, where its volume is 2.3% smaller.", "The anisotropic transition temperature is from equations that let the gap vary over the Fermi surface, and follow the density of states away from the Fermi level. At a quarter of that temperature, the middle 90% of the states at the Fermi level have gaps of 0.14 to 0.27 meV, a spread of 65% of their mean.", "With an eighth of the points on the mesh for the Fermi surface, λ comes out within 1%, and the transition within 0.1 K. The full mesh's density of states is within 3% of the converged one. The phonons' own mesh wasn't refined. The phonons were calculated directly at none of the wavevectors that would double the primitive cell, so an instability there could be missed."]}, "run_times": {"this_property": ["PBEsol single point, 2 runs (6 atoms): 4 s (96 k-points) and 8 s (720 k-points) on 4 vCPUs (AMD EPYC).", "PBEsol relaxation (6 atoms, 7×7×7 k-mesh, 5 steps): 11 s on 4 vCPUs (AMD EPYC).", "PBEsol+SOC DFPT electron–phonon coupling with its ground state, Boltzmann resistivity and Eliashberg equations (6 atoms, 6×6×6 k-mesh, 3×3×3 q-mesh, 16×16×16 fine k- and q-mesh): 21 min on 60 vCPUs (Intel Xeon).", "Together these used 21 vCPU-hours."]}}